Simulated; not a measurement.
{"formula": "Mn2SiO3(OH)2·H2O", "space_group": "Pca2_1", "property": "electronic permittivity and Born charges", "method": {"name": "HSE06 perturbation theory, with the ions held, on the structure from r²SCAN+U+rVV10 (U = 1.7 eV on Mn), in its magnetic order", "program": "dft", "known_error": "In our tests of HSE06 on 15 magnetic insulators, beside four in which it gave no value or didn't finish, the electronic permittivity was typically 6% from the measured one, and no crystal's mean error was much over 10%, except in two compounds of Eu, whose values were 20 and 51% too high, but no tested crystal was molecular or hydrogen-bonded or was made of layers or chains."}, "notes": ["The indices and the reflectance, at normal incidence, hold well below the gap and above the vibrations, and the polarisability is by Clausius and Mossotti's relation. A single permittivity is a mean over directions, and the single index and the reflectance follow from the mean electronic permittivity. The principal indices are listed lowest first, and the birefringence is their spread.", "Tensors have x along a and y in the plane of a and b, and a Born tensor is that of the atom at its site's listed position, with a row for each direction of the field. An element's sites are numbered in the structure's order.", "The structure's stability wasn't tested in HSE06.", "The remaining notes are on the crystal's structure and ground state.", "In our tests on oxides of divalent Mn or Ni, the gap in r²SCAN with a U was mostly too narrow, by up to 1.8 eV.", "r²SCAN+U+rVV10 can choose the wrong magnetic order, or give one to a crystal that really has none."], "values": {"electronic_permittivity": 2.84, "refractive_index": 1.69, "principal_refractive_indices": [1.671, 1.691, 1.694], "birefringence": 0.023, "reflectance_below_the_gap": 0.065, "electronic_polarisability_Å3_per_formula_unit": 11.0, "electronic_permittivity_tensor": [[2.86, 0, 0], [0, 2.79, 0], [0, 0, 2.87]], "born_charges_e": [{"site": "Mn1", "mean": 2.29, "tensor": [[2.52, 0.03, -0.01], [-0.04, 1.96, 0.03], [-0.01, 0.06, 2.39]]}, {"site": "Mn2", "mean": 2.24, "tensor": [[2.3, 0.02, 0.06], [-0.07, 2.03, -0.05], [0.03, -0.05, 2.4]]}, {"site": "H1", "mean": 0.72, "tensor": [[0.84, 0.13, 0.61], [0.09, 0.3, 0.15], [0.56, 0.16, 1.03]]}, {"site": "H2", "mean": 0.83, "tensor": [[0.31, 0.21, 0.04], [0.23, 1.81, 0.39], [0.03, 0.34, 0.36]]}, {"site": "H3", "mean": 0.41, "tensor": [[0.47, -0.07, -0.08], [-0.07, 0.34, 0.05], [-0.07, 0.05, 0.43]]}, {"site": "H4", "mean": 0.49, "tensor": [[0.32, 0.09, -0.01], [0.12, 0.83, -0.07], [-0.01, -0.07, 0.31]]}, {"site": "Si", "mean": 3.2, "tensor": [[3.24, 0.11, 0.07], [0.2, 2.93, 0.05], [-0.06, 0.02, 3.42]]}, {"site": "O1", "mean": -1.49, "tensor": [[-1.29, -0.07, -0.2], [-0.03, -1.71, -0.19], [-0.18, -0.18, -1.48]]}, {"site": "O2", "mean": -1.93, "tensor": [[-2.18, -0.34, -0.09], [-0.29, -1.98, -0.01], [-0.06, 0.01, -1.64]]}, {"site": "O3", "mean": -1.48, "tensor": [[-1.58, -0.26, 0.01], [-0.18, -1.29, 0.2], [-0.02, 0.23, -1.56]]}, {"site": "O4", "mean": -1.53, "tensor": [[-1.55, -0.03, 0], [0.03, -1.53, 0.07], [0, 0.07, -1.5]]}, {"site": "O5", "mean": -1.84, "tensor": [[-1.65, -0.03, 0.01], [-0.06, -2.13, 0.01], [0.05, 0.02, -1.74]]}, {"site": "O6", "mean": -1.91, "tensor": [[-1.74, -0.06, -0.72], [-0.08, -1.56, 0.03], [-0.75, 0.01, -2.42]]}]}, "measured": ["Measured: refractive index 1.69 (nchwaningite, at 589 nm, greatest principal value).", "Measured: refractive index 1.688 (nchwaningite, at 589 nm, middle principal value).", "Measured: refractive index 1.681 (nchwaningite, at 589 nm, least principal value)."], "structure": {"cell": {"a": 12.672, "b": 7.178, "c": 5.322}, "sites": [["Mn", "4a", 0.0409, 0.1696, 0], ["Mn", "4a", 0.1891, 0.183, 0.4797], ["H", "4a", -0.0006, 0.334, 0.5038], ["H", "4a", 0.0636, 0.4804, 0.6795], ["H", "4a", 0.1187, 0.889, 0.2335], ["H", "4a", 0.1818, 0.4601, 0.1288], ["Si", "4a", 0.1855, 0.7879, 0.7949], ["O", "4a", 0.0518, 0.3432, 0.6446], ["O", "4a", 0.0727, 0.6913, 0.7492], ["O", "4a", 0.0754, 0.9851, 0.3078], ["O", "4a", 0.1762, 0.3256, 0.1316], ["O", "4a", 0.1818, 0.0124, 0.8076], ["O", "4a", 0.2307, 0.7172, 0.0738]], "relaxed_in": "r²SCAN+U+rVV10 (U = 1.7 eV on Mn)", "starting_structure": "a measured one from the Crystallography Open Database"}, "ground_state": {"method": "r²SCAN+U+rVV10", "program": "dft", "energy_above_hull_meV_per_atom": 0, "magnetic_order": "antiferromagnetic"}, "notes_on_the_results": {"notes": ["Light that passes straight through the layers has indices of 1.691 and 1.694, which differ by 0.003."]}, "run_times": {"this_property": ["HSE06 single point (52 atoms, 12 k-points, spin-polarised): 67 s on 16 vCPUs (AMD EPYC).", "HSE06 DFPT permittivity and Born charges with their ground state (52 atoms, 12 k-points, further k-points of its own for the field's response, spin-polarised): 8.3 min on 32 vCPUs (AMD EPYC).", "Together these used 4.7 vCPU-hours."]}}